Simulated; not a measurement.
{"formula": "CuAgAuZn3", "space_group": "P2_1/m", "property": "optical response and colour of a metal", "method": {"name": "r²SCAN", "program": "dft", "known_error": "In our tests on 21 metals, its reflectance near 633 nm missed the measured one by 4 percentage points in the median, but by 19 to 28 in copper, TiN and AuAl₂, and in an earlier test by 38 in VN."}, "notes": ["The spectrum is that of independent particles, without local fields or spin–orbit coupling. The free electrons' damping isn't calculated, but taken as 0.1 eV. The transitions between bands are smeared by 0.1 eV, and their lifetimes, which would smooth peaks and dips, are left out.", "A reflectance is a flat surface's at normal incidence, and the colour is that of its mirror reflection in daylight. They and ε are means over polarisations. The film is free-standing and has that mean ε, and the sunlight is AM1.5G. The sphere is far smaller than the wavelength, and a value for a range is a mean over photon energy.", "The lowest plasmon is taken as the first energy at which ε₁ rises through zero with an ε₂ under 2, or under 5 if that zero is sharp. The strongest peak of energy loss can lie far higher. Over 8 eV ε₁ often grazes zero, so the plasmon can be many eV wide, and another zero could have counted. Its energy hasn't been tested against measurement."], "caution": "The crystal's structure or ground state is in some doubt; see the notes after the results.", "structure": {"cell": {"a": 7.94, "b": 2.85, "c": 8.263, "beta": 106.8}, "sites": [["Cu", "2e", 0.1352, 0.25, 0.2789], ["Ag", "2e", 0.1169, 0.25, 0.6234], ["Au", "2e", 0.6235, 0.25, 0.1355], ["Zn", "2e", 0.1133, 0.25, 0.9497], ["Zn", "2e", 0.635, 0.25, 0.796], ["Zn", "2e", 0.6373, 0.25, 0.4791]], "relaxed_in": "r²SCAN", "starting_structure": "a calculated one from the Alexandria database"}, "values": {"unscreened_plasma_energy_of_free_electrons_eV": 8.25, "least_unscreened_plasma_energy_over_polarisations_eV": 7.87, "polarisation_of_plasmon_and_onset": "none, as they are those of the mean ε", "lowest_plasmon_eV": 9.73, "interband_onset_eV": null, "reflectance_percent": {"450 nm": 69, "550 nm": 78, "633 nm": 81, "650 nm": 81}, "permittivity_at_633_nm": {"ε1": -22, "ε2": 13}, "interband_ε2": {"0.5 eV": 75, "0.75 eV": 27, "1 eV": 16, "1.25 eV": 17, "1.5 eV": 19, "2 eV": 12, "3 eV": 8.1, "5 eV": 3.9}, "plasmonic_quality_−ε1/ε2_at_633_nm": 1.6, "colour_CIELAB": {"L*": 90, "a*": 1, "b*": 6, "C*": 7}, "sunlight_absorbed_by_an_opaque_piece_percent": 18, "daylight_through_a_10_nm_film_percent": 28, "width_of_hyperbolic_range_eV": 0.0, "absorption_of_a_small_sphere_in_water_um2_per_um3": {"400 to 700 nm": 15, "700 to 1350 nm": 1.9}, "mean_interband_ε2_from_800_to_2500_nm": 25}, "ground_state": {"method": "r²SCAN", "program": "dft", "energy_above_hull_meV_per_atom": 109, "magnetic_order": "none"}, "notes_on_the_results": {"notes": ["The free electrons' plasma energy is 8.25 eV (8.6 at 17° from a, 8.2 along b and 7.9 at 33° from c). With the transitions between bands, the lowest plasmon lies at 9.73 eV, where the mean ε₁ rises through zero and ε₂, with the free electrons' part, is 1.8.", "The mean ε₂ of the transitions between bands is already over 1 at 0.3 eV, the lowest energy that is looked at, so no onset is given. A clear window, in which it stays under 1 just above the plasmon, is looked for only where the plasmon lies under 5 eV.", "The absorption of a small sphere of it in water has no strong, clear peak between 0.5 and 5 eV, but rises to 130 μm² per μm³ by 5 eV. The sphere's plasmon needs ε₁ near −3.5 and a small ε₂.", "The remaining notes are on the crystal's structure and ground state.", "Started from a learned potential's guess instead, DFT relaxes the crystal into another form, with space group P2_1/m and 14.60 Å³ per atom, which is 68 meV per atom lower, and which the energy above the hull doesn't count."]}, "run_times": {"this_property": ["r²SCAN single point with independent-particle optics (12 atoms, 360 k-points, 180-point k-mesh for the optics, 151 bands, k·p interpolation between the k-points): 1.9 min on 16 vCPUs (Intel Xeon)."]}}